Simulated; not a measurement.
{"formula": "CaIr2O6", "space_group": "P-31m", "property": "effective masses", "method": {"name": "r²SCAN without spin–orbit coupling or phonons, as the bare bands' conductivity masses, averaged over each edge's carriers at 300 K", "program": "The DFT code and BoltzTraP2 26.3.1"}, "notes": ["A carrier's mass is the harmonic mean over directions.", "The distance to the next band is the least at one k-point, among the states within 0.1 eV of the edge.", "The masses are averaged over magnetic domains.", "The moments are held in their order, which a real crystal may have lost at 300 K. Another order, even of nearly the same energy, can halve or double a heavy mass.", "The remaining notes are on the crystal's structure and ground state.", "The ground state's two gaps alone don't show whether spin–orbit coupling has inverted the bands.", "With spin–orbit coupling a gap in r²SCAN is usually too narrow, unless the bands are inverted, so it needn't be nearer the real one than the gap without.", "The magnetic orders were compared without spin–orbit coupling, which is strong on Ir, and can change which is lowest.", "r²SCAN can choose the wrong magnetic order, or give one to a crystal that really has none."], "caution": "Some of these results are doubtful; see the notes after them.", "values": {"electron_mass_mₑ": 3.7, "electron_masses_by_direction_mₑ": {"in the ab plane": 3.1, "along c": 6.3}, "electron_density_of_states_mass_mₑ": 5.5, "effective_density_of_conduction_states_at_300_K_per_cm3": 3.2e+20, "distance_to_the_next_conduction_band_of_its_spin_eV": 0.0, "hole_mass_mₑ": 5.0, "hole_masses_by_direction_mₑ": {"in the ab plane": 3.9, "along c": 13}, "hole_density_of_states_mass_mₑ": 12, "effective_density_of_valence_states_at_300_K_per_cm3": 1.1e+21, "distance_to_the_next_valence_band_of_its_spin_eV": 0.0}, "structure": {"cell": {"a": 5.214, "c": 4.92}, "sites": [["Ca", "1a", 0, 0, 0], ["Ir", "2d", "1/3", "2/3", 0.5], ["O", "6k", 0.3651, 0, 0.2882]], "relaxed_in": "r²SCAN", "starting_structure": "a calculated one, made by putting other elements into a structure from the Materials Project or the Crystallography Open Database and relaxing it with the learned potential PET-OMat"}, "ground_state": {"method": "r²SCAN", "program": "dft", "energy_above_hull_meV_per_atom": 14, "magnetic_order": "antiferromagnetic", "kind_of_order_is_decided_in_this_method": false}, "notes_on_the_results": {"notes": ["Spin–orbit coupling, which is left out, takes much of r²SCAN's gap, so the real masses may be far from these, and even several times lighter.", "The gap of these bands, 0.47 eV, is well under HSE06's, 1.46, but HSE06 can overstate the gaps of such compounds, so either may be the nearer.", "The real crystal may be a metal, without these band edges.", "The magnetic cell is twice as large as the crystal's primitive cell. That folds the bands, so the next band can be the same one, brought from another wavevector.", "The remaining notes are on the crystal's structure and ground state.", "Another structure of this formula, one built by analogy with a form of CaTa₂O₆, in space group Pnma, lies 11 meV per atom below the crystal.", "The magnetic order is undecided, since the states that were compared may fill their orbitals differently.", "In its magnetic order, a distortion strains the crystal by up to 1.4% and shifts atoms by up to 0.02 Å, which is averaged out in the structure that is given.", "Without a U, the gap in r²SCAN of a compound with moments on an open d shell can be several times too narrow.", "By the formula's charges, its Ir has four 5d electrons, and in an octahedron spin–orbit coupling usually leaves such an ion with no moment (J = 0). So the real crystal may well have no moments on Ir, and no order of them. In our tests K₂OsBr₆ and Ba₂YIrO₆ kept their moments even with the coupling, though both are really non-magnetic (Warzanowski et al., doi:10.1103/PhysRevB.108.125120, 2023; and Hammerath et al., arXiv:1707.06027, 2017)."], "on_the_method": {"known_error": "We have no test on magnets or on bands as narrow as its electrons' and holes', whose masses depend strongly on the functional, and whose real carriers often hop as small polarons."}}, "run_times": {"this_property": ["r²SCAN single point with band energies, 6 runs (18 atoms, 192 k-points, spin-polarised): from 20 s (bands at 1 k-point) to 67 s (bands at 215 k-points) on 16 vCPUs, summing to 5.2 min.", "BoltzTraP2, band interpolation and Boltzmann transport (18 atoms, 18 bands, 555 irreducible k-points): 19 s on 4 vCPUs (AMD EPYC).", "Together these used 84 vCPU-minutes."]}}